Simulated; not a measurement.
{"formula": "GaCrSe3", "space_group": "P2_1/m", "property": "effective masses", "method": {"name": "r²SCAN+rVV10 without spin–orbit coupling or phonons, as the bare bands' conductivity masses, averaged over each edge's carriers at 300 K", "program": "The DFT code and BoltzTraP2 26.3.1", "known_error": "We have no test on magnets, whose masses depend strongly on the functional."}, "notes": ["The layers lie in the ab plane.", "A carrier's mass is the harmonic mean over directions.", "The distance to the next band is the least at one k-point, among the states within 0.1 eV of the edge.", "The moments are held in their order, which a real crystal may have lost at 300 K. Another order, even of nearly the same energy, can halve or double a heavy mass.", "The remaining notes are on the crystal's structure and ground state.", "Without a U, the gap in r²SCAN+rVV10 of a compound with moments on an open d shell can be several times too narrow.", "r²SCAN+rVV10 can choose the wrong magnetic order, or give one to a crystal that really has none."], "values": {"electron_mass_mₑ": 1.9, "electron_masses_by_direction_mₑ": {"along b": 1.2, "at 2° from a": 1.3, "at 2° from the normal to the ab plane": 18}, "electron_mass_within_layers_mₑ": 1.3, "electron_density_of_states_mass_mₑ": 2.3, "effective_density_of_conduction_states_at_300_K_per_cm3": 8.7e+19, "distance_to_the_next_conduction_band_of_its_spin_eV": 0.4, "hole_mass_mₑ": 1.1, "hole_masses_by_direction_mₑ": {"along b": 0.42, "at 3° from the normal to the bc plane": 2.7, "at 3° from c": 14}, "hole_mass_within_layers_mₑ": 0.72, "hole_density_of_states_mass_mₑ": 1.6, "effective_density_of_valence_states_at_300_K_per_cm3": 5.3e+19, "distance_to_the_next_valence_band_of_its_spin_eV": 0.08}, "structure": {"cell": {"a": 6.293, "b": 3.725, "c": 10.079, "beta": 97.06}, "sites": [["Ga", "2e", 0.0032, 0.25, 0.2438], ["Cr", "2e", 0.5358, 0.25, 0.6633], ["Se", "2e", 0.2674, 0.25, 0.4488], ["Se", "2e", 0.6287, 0.25, 0.2134], ["Se", "2e", 0.8361, 0.25, 0.858]], "relaxed_in": "r²SCAN+rVV10", "starting_structure": "a calculated one from the Alexandria database"}, "ground_state": {"method": "r²SCAN+rVV10", "program": "dft", "energy_above_hull_meV_per_atom": 57, "magnetic_order": "antiferromagnetic"}, "notes_on_the_results": {"notes": ["The magnetic cell is twice as large as the crystal's primitive cell. That folds the bands, so the next band can be the same one, brought from another wavevector.", "The remaining notes are on the crystal's structure and ground state.", "The crystal lies 57 meV per atom above another structure of this formula, a measured one (COD 1540345) in space group Pnma."]}, "run_times": {"this_property": ["r²SCAN+rVV10 single point with band energies, 7 runs (20 atoms, 84 k-points, spin-polarised): from 21 s (bands at 1 k-point) to 2.6 min (bands at 254 k-points) on 16 vCPUs, summing to 10 min.", "BoltzTraP2, band interpolation and Boltzmann transport (20 atoms, 12 bands, 642 irreducible k-points): 27 s on 4 vCPUs (AMD EPYC).", "Together these used 2.8 vCPU-hours."]}}